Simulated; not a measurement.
{"formula": "Zn3P2S8", "space_group": "P-4n2", "property": "relaxed structure and ground state", "method": {"name": "r²SCAN", "program": "VASP 6.6.1", "in_general": "The crystal is relaxed with density functional theory in VASP, a plane-wave PAW code, using r²SCAN, a meta-GGA functional, with spin. DFT starts from a learned potential's guess (PET-MAD or PET-OMat) where that lies near the starting structure, and from the starting structure too where the guess goes far. A few collinear magnetic orders are tried wherever a moment survives, and the relaxation keeps the starting symmetry unless such an order lowers it. All this is at 0 K, for perfectly ordered crystals, without zero-point energy, spin–orbit coupling, a Hubbard U or long-range dispersion forces. VASP gives the energies, forces and stresses, and our own optimiser moves the atoms and the cell, with the stress corrected for the finite cutoff."}, "values": {"volume_Å3_per_atom": 21.45, "density_g_per_cm3": 3.06, "formation_energy_eV_per_atom": -0.582, "cohesive_energy_eV_per_atom": 3.24, "band_gap_eV": 2.73, "least_direct_gap_eV": 2.73, "magnetic_order": "none"}, "structure": {"cell": {"a": 7.829, "c": 9.098}, "sites": [["Zn", "2a", 0, 0, 0], ["Zn", "4h", 0, 0.5, 0.0156], ["P", "4f", 0.2424, 0.2576, 0.25], ["S", "8i", 0.0233, 0.7485, 0.8619], ["S", "8i", 0.0315, 0.2368, 0.3748]], "relaxed_in": "r²SCAN", "starting_structure": "a measured one from the Crystallography Open Database", "before_relaxation": {"space_group": "P-4n2", "cell": {"a": 7.823, "c": 9.053}, "sites": [["Zn", "2a", 0, 0, 0], ["Zn", "4h", 0, 0.5, 0.0191], ["P", "4f", 0.2446, 0.2554, 0.25], ["S", "8i", 0.0216, 0.747, 0.8615], ["S", "8i", 0.0325, 0.234, 0.374]]}}, "measured": ["Measured at an unlisted temperature: a = 7.823 Å and c = 9.053 Å (Jörgens et al., Zeitschrift für anorganische und allgemeine Chemie 628, 1765, 2002; COD 1531661). The relaxed volume is 0.7% larger. In the measured cell, the relaxed fractional coordinates put every atom within 0.04 Å of its measured place."], "notes_on_the_results": {"notes": ["Relaxed Zn₃P₂S₈: space group P-4n2, 26 atoms in the primitive cell, 21.45 Å³ per atom, 3.06 g/cm³", "Neighbours: Zn1 has 4 S at 2.34 Å [ZnS₄ tetrahedron, angles 107 to 115°]. Zn2 has 4 S (2 at 2.30 and 2 at 2.40 Å) [ZnS₄ tetrahedron, angles 103 to 129°]. P has 4 S (2 at 2.01 and 2 at 2.10 Å). S1 has 1 P at 2.10 Å and 2 Zn at 2.34 and 2.40 Å. S2 has 1 P at 2.01 Å and 1 Zn at 2.30 Å (P–S–Zn 105°). The shortest Zn–Zn distance is 3.92 Å.", "Formation energy: −0.582 eV per atom, from hcp Zn (space group P6_3/mmc), black P (space group Cmce; measured enthalpies usually start from red P or else from white P, which lies higher) and orthorhombic S₈ (space group Fddd).", "Magnetism: no moments survive from a start with parallel spins.", "Band gap (r²SCAN): 2.73 eV, direct, at Γ."]}, "run_times": {"this_calculation": ["The learned potential PET-MAD, first guess at the structure, which DFT may not use (26 atoms): 10 s on 4 vCPUs (AMD EPYC).", "VASP, r²SCAN single point, 2 runs (26 atoms): 7.8 min (8 k-points, spin-polarised, light settings) and 9.0 min (36 k-points) on 4 vCPUs (AMD EPYC).", "The learned potential PET-OMat, finite-difference Hessian to precondition DFT's relaxation (26 atoms): 11 s on 4 vCPUs (AMD EPYC).", "VASP, r²SCAN relaxation (26 atoms, 8 k-points, 3 steps): 6.0 min on 16 vCPUs (AMD EPYC).", "VASP, r²SCAN single point with band energies (26 atoms, 3×3×3 k-mesh, bands at 32 k-points): 5.1 min on 16 vCPUs (AMD EPYC).", "Together these used 4.1 vCPU-hours."]}}